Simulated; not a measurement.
{"formula": "CaIn2S4", "space_group": "P4_122", "property": "elastic stiffness", "method": {"name": "r²SCAN, from the stresses under strains of about 1% with the atoms relaxed, at 0 K", "program": "dft", "known_error": "In our tests of r²SCAN on semiconductors and insulators without moments, the bulk modulus was typically 6% from the measured one (167 crystals), and the shear modulus 4%, mostly too high (57)."}, "notes": ["The constants are the independent ones, in Voigt's notation, with x along a and y in the plane of a and b.", "The first three moduli are a polycrystal's, as Hill's means of Reuss's and Voigt's bounds, and they give the sound speeds and the Debye temperature. The hydrostatic bulk modulus is a single crystal's, in the limit of zero pressure. The minimum conductivity is Cahill's estimate of what vibrations alone would carry in the same solid fully disordered, at high temperature, and isn't the crystal's.", "An elastically stable crystal can still have unstable vibrations.", "The remaining notes are on the crystal's structure and ground state.", "The gap in r²SCAN is typically 20 to 30% too narrow, by our tests."], "structure": {"cell": {"a": 7.856, "c": 10.975}, "sites": [["Ca", "4a", 0, 0.2463, 0], ["In", "4b", 0.5, 0.2418, 0], ["In", "4c", 0.2587, 0.2587, 0.375], ["S", "8d", 0.0086, 0.2611, 0.7459], ["S", "8d", 0.2629, 0.4845, 0.9886]], "relaxed_in": "r²SCAN", "starting_structure": "a calculated one from the Alexandria database"}, "values": {"bulk_modulus_GPa": 68.4, "shear_modulus_GPa": 23.1, "young_modulus_GPa": 62.3, "poisson_ratio": 0.35, "elastically_stable": true, "elastic_constants_GPa": {"C11": 105, "C12": 43.4, "C13": 58.7, "C33": 84.2, "C44": 33.2, "C66": 14.1}, "density_g_per_cm3": 3.9, "hydrostatic_bulk_modulus_GPa": 68.4, "bulk_modulus_bounds_GPa": [68.4, 68.5], "shear_modulus_bounds_GPa": [21.2, 25.0], "universal_anisotropy_index": 0.91, "bulk_over_shear_modulus": 2.96, "young_moduli_along_x_y_z_GPa": [64.3, 64.3, 37.9], "linear_compressibilities_along_x_y_z_per_TPa": [4.53, 4.53, 5.56], "longitudinal_sound_speed_km_per_s": 5.04, "transverse_sound_speed_km_per_s": 2.43, "mean_sound_speed_km_per_s": 2.74, "debye_temperature_K": 282, "minimum_lattice_thermal_conductivity_W_per_m_K": 0.66}, "measured": ["Measured on CaIn2S4 (spinel, Fd-3m): density 4.1 g/cm³."], "ground_state": {"method": "r²SCAN", "program": "dft", "energy_above_hull_meV_per_atom": 33, "magnetic_order": "none"}, "run_times": {"this_property": ["r²SCAN relaxation in a fixed cell for the elastic constants, 5 runs (28 atoms, 36 k-points): from 10 s (3 steps) to 67 s (4 steps) on 16 vCPUs, summing to 2.5 min."]}}